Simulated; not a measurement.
{"formula": "SrCaCo", "space_group": "C2/m", "property": "altermagnetism and spin splitting", "method": {"name": "r²SCAN+rVV10", "program": "dft", "known_error": "Its classing of a given order agreed with a second analysis for all 137 antiferromagnets in our tests, so it is as sure as the calculated order and structure."}, "notes": ["The remaining notes are on the crystal's structure and ground state.", "r²SCAN puts the magnetic metals Cr, Fe and Co too low in energy beside many of their compounds, so one that has been made can seem unstable, most of all where that element is among its competing phases.", "r²SCAN+rVV10 can give a metal moments that are too large, or that the real one lacks, and can choose the wrong order."], "structure": {"cell": {"a": 15.715, "b": 4.051, "c": 6.497, "beta": 100.02}, "sites": [["Sr", "4i", 0.0852, 0, 0.2863], ["Ca", "4i", 0.3302, 0, 0.1884], ["Co", "4i", 0.2578, 0, 0.5765]], "relaxed_in": "r²SCAN+rVV10", "starting_structure": "a calculated one from the Alexandria database"}, "values": {"is_altermagnet": false, "largest_spin_moment_within_a_sphere_μB": 1.75}, "ground_state": {"method": "r²SCAN+rVV10", "program": "dft", "energy_above_hull_meV_per_atom": 164, "magnetic_order": "antiferromagnetic"}, "notes_on_the_results": {"notes": ["In the calculated order, spins are parallel out to 4.05 Å, and opposed in all of the Co–Co pairs at 5.91 Å and in none at 6.16 Å. The real crystal's pattern can be another.", "It isn't an altermagnet, since a translation takes one spin's atoms to the other's, which makes the two spins' bands the same at every k-point. None of the orders that were searched is one."]}}